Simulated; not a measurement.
{"formula": "MgMnTe2", "space_group": "P-4m2", "property": "magnetocrystalline anisotropy and orbital moments", "method": {"name": "r²SCAN with spin–orbit coupling, in the projected form, by second variation", "program": "dft", "known_error": "On insulators with first-row d³ or high-spin d⁵ ions in our tests, it missed the measured anisotropy by up to 0.35 meV per magnetic atom. On eight of those in the DFT code, second variation missed by up to 0.13 meV, which was half of that crystal's measured value, and gave the wrong sign for one with a tiny anisotropy. r²SCAN has no unique form for spins that can tilt. On 60 random magnets with small cells, in the DFT code but with older PAW data and coarser k-meshes, the spin–orbit part in its multicollinear form, which we trust less, differed from the projected form's by a median of 21%, and had the other sign for 6. In the projected form, second variation came within 10% of self-consistent runs for 56 of the 58 of those that had both."}, "notes": ["The anisotropy is for 0 K, and includes the dipolar energy. We haven't tested the orbital moments against measurements.", "The remaining notes are on the crystal's structure and ground state.", "Without a U, the gap in r²SCAN+rVV10 of a compound with moments on an open d shell can be several times too narrow.", "With spin–orbit coupling a gap in r²SCAN+rVV10 is usually too narrow, so it needn't be nearer the real one than the gap without.", "r²SCAN+rVV10 can choose the wrong magnetic order, or give one to a crystal that really has none."], "caution": "Some of these results are doubtful; see the notes after them.", "structure": {"cell": {"a": 4.495, "c": 6.363}, "sites": [["Mg", "1a", 0, 0, 0], ["Mn", "1c", 0.5, 0.5, 0.5], ["Te", "2g", 0, 0.5, 0.2576]], "relaxed_in": "r²SCAN+rVV10", "starting_structure": "a calculated one from the Materials Project"}, "values": {"anisotropy_constant_MJ_per_m3": -0.042, "anisotropy_energy_meV_per_magnetic_atom": -0.034, "easy_plane_at_right_angles_to": "c", "direction_is_clear_of_the_known_error": false, "orbital_moments_μB": {"spins along c": {"Mn": 0.025}, "spins along a": {"Mn": 0.025}}}, "ground_state": {"method": "r²SCAN+rVV10", "program": "dft", "energy_above_hull_meV_per_atom": 19, "magnetic_order": "antiferromagnetic"}, "notes_on_the_results": {"notes": ["In the calculated order, spins are opposed in all of the Mn–Mn pairs at 4.49 Å and in 1/3 at 6.36 Å. The real crystal's pattern can be another.", "Spin–orbit coupling is added to the collinear state by second variation. In r²SCAN the spin moments within atomic spheres are Mn ±4.36 μB. Without spin–orbit coupling, and on a rough k-mesh, the gap is about 2.5 eV.", "The spins come out lying in the plane at right angles to c. Along c they cost 0.0335 meV per magnetic atom more, so K = −0.042 MJ/m³, to within about 0.001 from the k-points and their smearing. K is less than semilocal functionals usually miss by in an insulator, so which direction is easier isn't settled.", "In meV per magnetic atom, the energy along a less that along c is made of −0.054 from spin–orbit coupling in second variation and +0.021 from the dipolar fields between the atoms (without a sample's shape). Half the change in each element's spin–orbit energy is Mg +0.000, Mn −0.001, Te −0.050. That splits what two elements cause together equally between them, and would add up to the first part if second order were exact.", "Orbital moments are means over a site's atoms, projected on orthogonalised (Löwdin) atomic orbitals, in second variation, and positive where parallel to the atom's spin.", "The dipolar part is summed over the spin density of the run without spin–orbit coupling. It leaves out each atom's field on itself, taking an atom to be all the points that lie nearest to it.", "In its projected form, r²SCAN sees the spin density only along the direction that is being tested, so a tilt of the spins away from that direction has no exchange field.", "The finest k-mesh has 256 points, with a smearing of 0.05 eV. The directions are compared by their free energies at that smearing. The PAW data and the cutoff, of 528 eV, are the defaults of the DFT code."]}, "run_times": {"this_property": ["r²SCAN single point (8 atoms, 32 k-points, spin-polarised): 21 s on 4 vCPUs (Intel Xeon).", "NumPy and SciPy, dipolar sum over the spin density: 7 s on 4 vCPUs (Intel Xeon).", "r²SCAN single point with force-theorem magnetic anisotropy, continued from the converged state, 2 runs (8 atoms, 32 k-points, spin-polarised): 49 s and 2.4 min (256-point k-mesh for the non-self-consistent bands) on 4 vCPUs (Intel Xeon).", "Together these used 15 vCPU-minutes."]}}